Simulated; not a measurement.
{"formula": "Ba2La3Si3O12F", "space_group": "P6_3/m", "property": "elastic stiffness", "method": {"name": "r²SCAN, from the stresses under strains of about 1% with the atoms relaxed, at 0 K", "program": "dft", "known_error": "In our tests of r²SCAN on semiconductors and insulators without moments, the bulk modulus was typically 6% from the measured one (167 crystals), and the shear modulus 4%, mostly too high (57)."}, "notes": ["The constants are the independent ones, in Voigt's notation, with x along a and y in the plane of a and b.", "The first three moduli are a polycrystal's, as Hill's means of Reuss's and Voigt's bounds, and they give the sound speeds and the Debye temperature. The hydrostatic bulk modulus is a single crystal's, in the limit of zero pressure. The minimum conductivity is Cahill's estimate of what vibrations alone would carry in the same solid fully disordered, at high temperature, and isn't the crystal's.", "An elastically stable crystal can still have unstable vibrations.", "The remaining notes are on the crystal's structure and ground state.", "The gap in r²SCAN is typically 20 to 30% too narrow, by our tests."], "values": {"bulk_modulus_GPa": 108, "shear_modulus_GPa": 49.0, "young_modulus_GPa": 128, "poisson_ratio": 0.3, "elastically_stable": true, "elastic_constants_GPa": {"C11": 177, "C12": 82.6, "C13": 68.1, "C33": 177, "C44": 47.3}, "density_g_per_cm3": 5.18, "hydrostatic_bulk_modulus_GPa": 107, "bulk_modulus_bounds_GPa": [107, 108], "shear_modulus_bounds_GPa": [48.9, 49.2], "universal_anisotropy_index": 0.03, "bulk_over_shear_modulus": 2.19, "young_moduli_along_x_y_z_GPa": [130, 130, 141], "linear_compressibilities_along_x_y_z_per_TPa": [2.97, 2.97, 3.36], "longitudinal_sound_speed_km_per_s": 5.78, "transverse_sound_speed_km_per_s": 3.08, "mean_sound_speed_km_per_s": 3.44, "debye_temperature_K": 414, "minimum_lattice_thermal_conductivity_W_per_m_K": 1.1}, "structure": {"cell": {"a": 9.937, "c": 7.395}, "sites": [["Ba", "4f", "1/3", "2/3", 0.0029], ["La", "6h", 0.2566, 0.0071, 0.25], ["Si", "6h", 0.0193, 0.638, 0.25], ["O", "6h", 0.0906, 0.5211, 0.25], ["O", "6h", 0.457, 0.2882, 0.25], ["O", "12i", 0.0866, 0.7555, 0.0752], ["F", "2a", 0, 0, 0.25]], "relaxed_in": "r²SCAN", "starting_structure": "a calculated one from the Open Quantum Materials Database"}, "ground_state": {"method": "r²SCAN", "program": "dft", "energy_above_hull_meV_per_atom": 0, "magnetic_order": "none"}, "run_times": {"this_property": ["r²SCAN relaxation in a fixed cell for the elastic constants, 5 runs (42 atoms, 36 k-points): from 14 s (2 steps) to 51 s (5 steps) on 16 vCPUs (AMD EPYC), summing to 3.0 min."]}}